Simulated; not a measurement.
{"formula": "MnWO4", "space_group": "P2/c", "property": "the optical frequencies, with the atoms that move in each", "method": {"name": "lattice dynamics at Γ, starting from the crystal as relaxed in r²SCAN", "program": "our DFT code", "run_in": "r²SCAN", "as_run": ["Our DFT code calculated the vibrations at Γ from displacements in r²SCAN, for the relaxed crystal, in its magnetic order."], "in_general": "The harmonic frequencies at the zone centre of the primitive cell are calculated in the ground state's own method and magnetic order, for a metal or an insulator. They leave out the longitudinal shift, anharmonicity and the rest of the zone, so they can't show that a crystal is stable. Against 15 or more crystals' measurements, r²SCAN's and HSE06's highest frequency was typically 2 or 3% off, more if soft. Our DFT code gives the force constants, or VASP the forces on displaced atoms, from which our own scripts take them. The scripts impose the crystal's symmetry and the acoustic sum rule, and find the modes."}, "notes": ["Our DFT code calculated the vibrations at Γ from displacements in r²SCAN, for the relaxed crystal, in its magnetic order."], "structure": {"cell": {"a": 4.777, "b": 5.749, "c": 4.981, "beta": 91.04}, "sites": [["Mn", "2e", 0, 0.1802, 0.25], ["W", "2f", 0.5, 0.6802, 0.25], ["O", "4g", 0.2461, 0.1253, 0.6024], ["O", "4g", 0.287, 0.3954, 0.0589]], "relaxed_in": "r²SCAN", "starting_structure": "a measured one from the Crystallography Open Database"}, "values": {"lowest_optical_vibration_at_Γ_in_cm⁻¹": 91, "highest_vibration_at_Γ_without_the_longitudinal_shift_in_cm⁻¹": 843}, "notes_on_the_results": {"notes": ["Optical vibrations at Γ in cm⁻¹, each with the element that has the largest share of its kinetic energy: 91 (82% W), 131 (56% W), 156 (47% O), 164 (51% Mn), 175 (80% O), 176 (81% Mn), 184 (72% Mn), 200 (71% Mn), 212 (62% Mn), 244 (83% O), 269 (96% O), 270 (81% O), 282 (35% Mn), 288 (54% O), 302 (85% O), 313 (98% O), 336 (99% O), 340 (87% O), 365 (90% O), 401 (97% O), 420 (99% O), 443 (97% O), 476 (97% O), 501 (98% O), 538 (99% O), 542 (90% O), 652 (95% O), 653 (97% O), 686 (97% O), 745 (89% O), 760 (91% O), 831 (99% O), 843 (96% O). In a polar crystal these are the transverse frequencies.", "Each element's frequency in cm⁻¹, if one of its atoms moved in every primitive cell, all in step, with the other atoms held, as a root mean square over sites and directions: Mn 199, W 249 and O 501. The root mean square of all the frequencies at Γ, with the three acoustic ones as zero, is 429 cm⁻¹."]}, "run_times": {"this_calculation": ["Our DFT code, r²SCAN finite-difference Γ-point phonons with their ground state (24 atoms, 75 k-points, spin-polarised): 30 min on 16 vCPUs (Intel Xeon)."]}}